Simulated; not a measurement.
{"step": "CH2CCH* → CHCCH* + H*", "face": "hexagonal MoSi₂(10-11)", "about": "Part of a network of reactions for the thermal atomic layer deposition of MoSi2 on itself. The slab was cut from the crystal at rev-vdW-DF2's lattice (a = 4.612, c = 6.600 Å), and is 6.8 Å thick, with its lowest 45% of atoms held and Si outermost. In rev-vdW-DF2 it had the lowest surface energy, by only 0.7%, of 24 endings of 6 low-index faces that aren't polar, each in its smallest cell, at chemical potentials midway between those of the film's equilibria with its two neighbouring solids. In rev-vdW-DF2's tests of this slab with Cl, CO and an adatom, a finer k-mesh than the energies' moved an energy of adsorption by up to 0.02 eV (1.5%), a wider cell (where the site was the same) by 0.02 eV (1.3%), and more held layers by 0.03 eV (2.0%), where the percentages are of those energies' mean size. The solid MoSi2 of a cycle's reactions is the usual form, against which this one's static energy is +0.028 eV an atom in rev-vdW-DF2. The film is taken to be this form of the crystal, though it may grow in another, or be amorphous.", "method": "Plane-wave PAW DFT in our DFT code. rev-vdW-DF2 made the structures and vibrations, from starts that learned potentials proposed, and r²SCAN+rVV10, optB88-vdW and RPBE are single points on those structures. optB88-vdW is close kin to rev-vdW-DF2, so their agreement shows little, and RPBE has no dispersion, so it binds large fragments too weakly. A star marks what is adsorbed. Each fragment is alone in its cell on a clean face, where a film that grows is crowded and rough. Energies are electronic, with no zero-point energy unless they say so. The slab is Mo18Si42, with its lowest 27 atoms held, in a cell of 1.07 nm² by 22.5 Å, with a dipole correction. Its k-mesh is 2×2 shifted for structures and 3×3 for energies, which are extrapolated from a Gaussian smearing of 0.2 eV. Each energy had a search for lower electronic states. rev-vdW-DF2's also tested for a magnet, and the other methods have spin only where it found one. Wavenumbers are with the slab held still, so by the reduced mass the stretch of a bond to one of its atoms is too low, by up to about half where that atom is much the lighter. Reactants and products are each at their lowest found, and apart, from runs that aren't among those timed here. Atoms count as bonded within 1.22 times the sum of their covalent radii plus 0.1 Å, and hollows of different stacking aren't told apart.", "search": "The learned potential PET-MAD began 18 scans and 40 guesses with the bonds half made, and refined the lowest, which it also tried at 24 other places. Another learned potential climbed from 32 copies of the lowest tops. DFT tried 1 of the lowest paths, and a lower one may exist. Moves between sites and conformers are taken to be faster than the step. One calculator jumped between all these structures, which is the likely cause of any warning on its trajectory's energy.", "known_errors": ["Against 15 barriers of small molecules on Ru, Rh, Ir and NiAl, derived from measurements (three are those of functionals that match molecular beams, one of them RPBE), the mean absolute error was 0.41 eV (46% of the mean size) in rev-vdW-DF2, 0.50 (55%) in r²SCAN+rVV10, 0.35 (39%) in optB88-vdW and 0.16 (18%) in RPBE. On average rev-vdW-DF2 put the 7 from the gas 0.56 eV (77%) too low, the 5 splittings on the surface 0.29 eV (31%) too low and the 3 recombinations 0.28 eV (22%) too high. In rev-vdW-DF2, 29 differences between them of over 0.2 eV (0.87 on average) were 58% off, and 86% had the right sign. So rev-vdW-DF2 missed our pass mark (0.2 eV and 25%, with differences under 50% off and 85% right in sign). RPBE met it. Trends between faces are barely tested. No measured case had a halogen, a precursor or a large ligand, or was on Mo or a silicide.", "A random 162 steps were searched again on PET-MAD alone, about three times as hard and from another seed. In rev-vdW-DF2 its top was over 0.1 eV lower (about 14% of a typical barrier) in 24, and that much higher in 11. Only 10 of the lower ones were converged saddles that lead to the products, and those were at most 0.5 eV lower.", "As a test of the program alone, VASP made r²SCAN+rVV10 single points on the same structures for 1099 steps of smaller fragments without spin. Its barriers differed from our DFT code's by a mean 0.004 eV (0.6% of their mean size), and by at most 0.03."], "outcome": "The top is a saddle that was converged on DFT's forces, with a negative curvature along its mode. DFT relaxations from its two sides gave the structures before and after it. Those could stop at 0.05 eV/Å, so either may be a shelf and no true minimum.", "top_above_the_reactants_eV": {"rev-vdW-DF2": 0.72, "r²SCAN+rVV10": 0.65, "optB88-vdW": 0.84, "RPBE": 0.69, "range": "0.19 eV, 26% of their mean size (0.19 eV without RPBE)"}, "reaction_energy_eV": {"rev-vdW-DF2": -0.06, "r²SCAN+rVV10": -0.24, "optB88-vdW": 0.01, "RPBE": -0.11, "range": "0.25 eV, 238% of their mean size (0.25 eV without RPBE)", "signs": "too near zero to tell"}, "rates": {"about": "By transition-state theory, at kT/h over the highest in free energy of the top and the two sides, with no tunnelling, diffusion or count of equivalent paths. Where two fragments meet, a constant is per site, and is to be multiplied by both coverages. The adsorbate's atoms vibrate harmonically on a rigid slab, with imaginary modes and those under 50 cm⁻¹ raised to that, which understates the entropy of what is loosely bound.", "°C": [200, 300, 400], "forward": {"rev-vdW-DF2_zero_point_change_to_the_top_eV": -0.16, "rev-vdW-DF2_prefactor_over_the_top_at_300_°C_per_s": "5.4e+12", "log10_rate_constant_per_s": {"rev-vdW-DF2": [6.7, 7.8, 8.6], "r²SCAN+rVV10": [7.5, 8.4, 9.1], "optB88-vdW": [5.4, 6.7, 7.7], "RPBE": [7.1, 8.1, 8.8], "range": [2.1, 1.7, 1.4], "range_without_RPBE": [2.1, 1.7, 1.4]}}, "backward": {"rev-vdW-DF2_zero_point_change_to_the_top_eV": -0.04, "rev-vdW-DF2_prefactor_over_the_top_at_300_°C_per_s": "1.1e+13", "log10_rate_constant_per_s": {"rev-vdW-DF2": [5.0, 6.5, 7.5], "r²SCAN+rVV10": [4.0, 5.6, 6.8], "optB88-vdW": [4.5, 6.1, 7.2], "RPBE": [4.9, 6.4, 7.4], "range": [1.0, 0.9, 0.7], "range_without_RPBE": [1.0, 0.9, 0.7]}}}, "in_rev-vdW-DF2": {"apart": {"CH2CCH*": "C to 1 Mo and 1 Si (×2); C to 1 Mo", "CHCCH*": "C to 2 Si; C to 1 Mo and 1 Si (×2)", "H*": "H to 1 Mo and 1 Si"}, "along_the_path": {"before": {"eV_against_the_top_on_the_structures_mesh": -0.27, "parting_C4–H6_Å": 1.19, "bonded": "C to 2 Si; C to 1 Mo and 1 Si (×2); H to 1 Mo"}, "top": {"eV_against_the_top_on_the_structures_mesh": 0.0, "parting_C4–H6_Å": 1.73, "bonded": "C to 2 Si; C to 1 Mo and 1 Si (×2); H to 1 Mo"}, "after": {"eV_against_the_top_on_the_structures_mesh": -0.34, "parting_C4–H6_Å": 2.54, "bonded": "C to 2 Si; C to 1 Mo and 1 Si (×2); H to 2 Mo"}}, "at_the_top": {"bonds_to_the_slab_Å": {"C1–Si(s)": [1.95, 1.95], "C3–Si(s)": [1.9], "C3–Mo(s)": [2.31], "C4–Si(s)": [1.93], "C4–Mo(s)": [2.36], "H6–Mo(s)": [1.76]}, "own_bonds_Å": {"C1–H2": 1.1, "C1–C3": 1.51, "C3–C4": 1.43, "C4–H5": 1.1}, "bader_charge_e": -2.71, "bader_charges_e": {"C1": -1.17, "H2": 0.05, "C3": -0.78, "C4": -0.73, "H5": 0.06, "H6": -0.15}, "work_function_eV": {"clean": 5.07, "with_it": 4.49}, "d_band_centre_of_the_bonded_atoms_when_clean_eV": -0.1, "largest_move_of_a_slab_atom_Å": 0.47, "wavenumbers_cm-1": "659i 308 372 393 440 464 524 582 653 814 925 931 1046 1135 1239 1687 3007 3015", "structure_Å": "C1 0.00 0.00 1.09; H2 0.02 0.09 2.18; C3 -0.74 -1.17 0.49; C4 -0.76 -2.54 0.88; H5 -0.32 -2.83 1.84; H6 0.51 -3.48 0.17; Si(s) -0.44 1.55 -0.02; Si(s) 1.60 -0.22 0.00; Mo(s) 0.42 -2.32 -1.15; Si(s) -1.63 -0.63 -1.10; Si(s) -2.17 -3.63 0.11"}}, "run_times": ["a search for a fragment's poses with the learned potential PET-MAD (66 atoms): 259 s on 16 vCPUs (AMD EPYC).", "a search for a step's saddles with the learned potential PET-MAD (66 atoms): 957 s on 16 vCPUs (Intel Xeon).", "rev-vdW-DF2 search for a saddle and its ends in our DFT code, with the learned potential PET-MAD choosing the steps (66 atoms): 384 s on 16 vCPUs (Intel Xeon).", "rev-vdW-DF2 relaxation of a slab in our DFT code (60 atoms): 35 s on 16 vCPUs (Intel Xeon).", "rev-vdW-DF2 single point on a slab in our DFT code, with a search for lower electronic states, 3 runs (60 to 66 atoms): 17 to 319 s each on 16 vCPUs (AMD EPYC, Intel Xeon).", "r²SCAN+rVV10 single point on a slab in our DFT code, with a search for lower electronic states, 2 runs (60 to 66 atoms): 61 to 237 s each on 16 vCPUs (AMD EPYC, Intel Xeon).", "optB88-vdW single point on a slab in our DFT code, with a search for lower electronic states, 2 runs (60 to 66 atoms): 25 to 101 s each on 16 vCPUs (AMD EPYC, Intel Xeon).", "RPBE single point on a slab in our DFT code, with a search for lower electronic states, 2 runs (60 to 66 atoms): 18 to 34 s each on 16 vCPUs (AMD EPYC, Intel Xeon).", "searches for saddles and their ends with a learned potential, and not DFT (66 atoms): 20 s on one shared H100.", "rev-vdW-DF2 force constants of an adsorbate by finite differences in our DFT code (66 atoms): 629 s on 16 vCPUs (Intel Xeon)."]}